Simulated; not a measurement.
{"formula": "YCu11Si", "space_group": "C2/m", "property": "orbital make-up of the electronic states", "method": {"name": "r²SCAN, with Löwdin's projections of the states", "program": "our DFT code", "known_error": "In our tests on 61 crystals, our DFT code and VASP agreed within 0.05 eV on a centre and 1 point on a share nine times in ten, but another choice of orbitals often changes a share by 10 to 60% of itself, and typically moves a centre by 0.1 eV, or by 0.3 for an early metal's d and 0.7 for a metal's p."}, "notes": ["Our DFT code projects the states on free atoms' orbitals, made orthogonal by Löwdin's method, and our own script averages over energy, so counts and shares are approximate.", "A shell's centre is the mean energy of the middle 80% of its filled states, over all its element's atoms, and its marks are the means around their 10% and 90% points. Its count includes its share of the bonds, so a formally empty shell has one too.", "Energies are from the Fermi level, and states are counted down to −12 eV, or −17 for Y 4d and Si 3p. A shell may have gaps between its marks, so its centre is a mean and needn't be a level. Weight in a distant band can pull a mark far out, and the centre too.", "Densities of states are of both spins, and are converged to about 5%, except beside narrow peaks and in dips. Those at the Fermi level are averaged over about 0.1 eV, so beside a steep edge they take in its tail.", "The d shell of Y is wide enough to take in part of the neighbours' states, so its weight in the filled states and at the Fermi level can be too high."], "caution": "Some of these results are doubtful; see the notes after them.", "structure": {"cell": {"a": 4.724, "b": 11.871, "c": 6.387, "beta": 110.74}, "sites": [["Y", "2a", 0, 0, 0], ["Cu", "2c", 0, 0, 0.5], ["Cu", "4e", 0.25, 0.25, 0], ["Cu", "8j", 0.1058, 0.3882, 0.2247], ["Cu", "8j", 0.1729, 0.178, 0.3552], ["Si", "2d", 0, 0.5, 0.5]], "relaxed_in": "r²SCAN", "starting_structure": "a calculated one from the Alexandria database"}, "values": {"filled_shells": {"Y 4d": {"electrons_per_atom": 2.3, "centre_eV": -3.0, "lower_mark_eV": -6.3, "upper_mark_eV": -0.4}, "Cu 3d": {"electrons_per_atom": 9.8, "centre_eV": -3.28, "lower_mark_eV": -4.7, "upper_mark_eV": -2.1}, "Si 3p": {"electrons_per_atom": 3.5, "centre_eV": -4.38, "lower_mark_eV": -7.2, "upper_mark_eV": -0.7}}, "states_at_the_fermi_level_per_eV_per_atom": 0.34, "mean_states_per_eV_per_atom_in_ranges_from_the_fermi_level": {"−1.5 to 0 eV": 0.38, "−0.3 to 0 eV": 0.31, "0 to 0.3 eV": 0.38, "0 to 1.5 eV": 0.36}, "shares_at_the_fermi_level_percent": {"Cu 3d": 25, "Y 4d": 18, "Si 3p": 9, "the rest": 48}, "states_at_the_fermi_level_per_eV_per_atom_of_its_element": {"Y 4d": 0.81, "Cu 3d": 0.098, "Si 3p": 0.38}}, "ground_state": {"method": "r²SCAN", "program": "our DFT code", "energy_above_hull_meV_per_atom": 28, "magnetic_order": "none"}, "notes_on_the_results": {"notes": ["Within 1.5 eV of the Fermi level the density of states, per eV and atom and averaged over about 0.1 eV, is highest (0.51) at the lower end of that range. Within 1.5 eV of the Fermi level it is lowest (0.27) at the upper end of that range.", "The rest of the states lies in shells that aren't named, such as most elements' outer s, or in no orbital, as between the atoms. At the Fermi level it is so large that the named shells are a poor description. Most metals' empty p shells aren't projected on, so their neighbours' counts and shares take in part of that weight."]}, "run_times": {"this_property": ["Our DFT code, r²SCAN single point with density of states (13 atoms, 486 k-points, 2,816-point k-mesh for the density of states): 91 s on 16 vCPUs (AMD EPYC)."]}}